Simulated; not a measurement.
{"formula": "Fe3Ge", "space_group": "P6_3/mmc", "property": "shifts of the vibrations at Γ with pressure", "method": {"name": "harmonic modes at Γ, from force constants by displacements in r²SCAN, in cells with 2% less and more volume, with the shape and atoms relaxed, in the same magnetic order", "program": "The DFT code, with our own scripts for the modes and their slopes", "known_error": "In our only test on a metal, Sb, the slope was nearly twice the measured one, while in 14 insulators without moments, half of 62 measured slopes, all under 10 cm⁻¹ per GPa, were met within 0.4."}, "notes": ["A Grüneisen parameter is −d ln ν/d ln V, and a slope is that times the frequency over the bulk modulus, both at zero pressure and 0 K.", "In our tests, two codes' Grüneisen parameters differed by up to 0.15 for lines above 170 cm⁻¹, and mostly by up to 0.4 for those from 90 to 150, and none under 90 was compared. For a line near 90 cm⁻¹ that pressure softens fast, they were −5.9 and −4.4.", "In our tests on 20 non-magnetic metals in r²SCAN, 1.5 times the k-points along each axis changed the highest line's Grüneisen parameter by 3% or less in 18, and by 10 and 14% in the other two.", "The k-points can move a metal's low modes far: in our tests a denser mesh raised one by half in one metal, and made a large imaginary one real in another.", "The remaining notes are on the crystal's structure and ground state.", "A real form can lie above another if it is made at high pressure or temperature. DFT can also misrank two forms, as r²SCAN puts rutile above anatase, and hcp Co above bcc.", "r²SCAN puts the magnetic metals Cr, Fe and Co too low in energy beside many of their compounds, so one that has been made can seem unstable, most of all where that element is among its competing phases.", "r²SCAN can give a metal moments that are too large, or that the real one lacks, and can choose the wrong order."], "caution": "Some of these results are doubtful; see the notes after them.", "values": {"highest_mode_slope_cm-1_per_GPa": 3.3, "highest_mode_gruneisen_parameter": 1.52, "least_gruneisen_parameter_of_modes_from_50_cm-1": 1.0, "modes": [{"frequency_cm-1": 119, "symmetry": "E1g", "allowed_in": "Raman", "gruneisen_parameter": 3.5, "slope_cm-1_per_GPa": 3.0, "kinetic_energy_and_motion": "Fe 100%"}, {"frequency_cm-1": 132, "symmetry": "E2g", "allowed_in": "Raman", "gruneisen_parameter": 1.0, "slope_cm-1_per_GPa": 1.0, "kinetic_energy_and_motion": "Fe 98%"}, {"frequency_cm-1": 136, "symmetry": "B1g", "allowed_in": "neither Raman nor infrared", "gruneisen_parameter": 1.8, "slope_cm-1_per_GPa": 1.8, "kinetic_energy_and_motion": "Ge 80%, Fe 20%"}, {"frequency_cm-1": 146, "symmetry": "E2g", "allowed_in": "Raman", "gruneisen_parameter": 1.1, "slope_cm-1_per_GPa": 1.1, "kinetic_energy_and_motion": "Ge 69%, Fe 31%"}, {"frequency_cm-1": 170, "symmetry": "A2g", "allowed_in": "neither Raman nor infrared", "gruneisen_parameter": 1.78, "slope_cm-1_per_GPa": 2.2, "kinetic_energy_and_motion": "Fe 100%"}, {"frequency_cm-1": 190, "symmetry": "E1u", "allowed_in": "infrared", "gruneisen_parameter": 1.34, "slope_cm-1_per_GPa": 1.9, "kinetic_energy_and_motion": "Fe 56%, Ge 44%"}, {"frequency_cm-1": 196, "symmetry": "A2u", "allowed_in": "infrared", "gruneisen_parameter": 2.27, "slope_cm-1_per_GPa": 3.3, "kinetic_energy_and_motion": "Ge 70%, Fe 30%; stretches Fe–Ge"}, {"frequency_cm-1": 201, "symmetry": "B1u", "allowed_in": "neither Raman nor infrared", "gruneisen_parameter": 1.67, "slope_cm-1_per_GPa": 2.5, "kinetic_energy_and_motion": "Fe 100%"}, {"frequency_cm-1": 213, "symmetry": "B2u", "allowed_in": "neither Raman nor infrared", "gruneisen_parameter": 1.2, "slope_cm-1_per_GPa": 1.9, "kinetic_energy_and_motion": "Fe 100%"}, {"frequency_cm-1": 225, "symmetry": "E2u", "allowed_in": "neither Raman nor infrared", "gruneisen_parameter": 2.28, "slope_cm-1_per_GPa": 3.8, "kinetic_energy_and_motion": "Fe 100%"}, {"frequency_cm-1": 260, "symmetry": "A1g", "allowed_in": "Raman", "gruneisen_parameter": 1.01, "slope_cm-1_per_GPa": 1.9, "kinetic_energy_and_motion": "Fe 100%"}, {"frequency_cm-1": 261, "symmetry": "E1u", "allowed_in": "infrared", "gruneisen_parameter": 1.66, "slope_cm-1_per_GPa": 3.2, "kinetic_energy_and_motion": "Fe 74%, Ge 26%; stretches Fe–Ge"}, {"frequency_cm-1": 278, "symmetry": "E2g", "allowed_in": "Raman", "gruneisen_parameter": 1.66, "slope_cm-1_per_GPa": 3.4, "kinetic_energy_and_motion": "Fe 71%, Ge 29%; stretches Fe–Ge"}, {"frequency_cm-1": 293, "symmetry": "B1g", "allowed_in": "neither Raman nor infrared", "gruneisen_parameter": 1.52, "slope_cm-1_per_GPa": 3.3, "kinetic_energy_and_motion": "Fe 80%, Ge 20%; stretches Fe–Ge"}], "bulk_modulus_GPa": 136, "percent_change_of_axes_for_1_percent_of_volume": {"a": 0.35, "c": 0.3}}, "structure": {"cell": {"a": 5.175, "c": 4.231}, "sites": [["Fe", "6h", 0.8392, 0.6784, 0.25], ["Ge", "2c", "1/3", "2/3", 0.25]], "relaxed_in": "r²SCAN", "starting_structure": "a measured one from the Crystallography Open Database"}, "ground_state": {"method": "r²SCAN", "program": "dft", "energy_above_hull_meV_per_atom": 37, "magnetic_order": "ferromagnetic"}, "notes_on_the_results": {"notes": ["If it's really a metal, free electrons largely hide the infrared lines.", "A separate calculation of its harmonic spectrum, by frozen waves, found no imaginary mode at its own wavevectors.", "The remaining notes are on the crystal's structure and ground state.", "The crystal lies 37 meV per atom above another structure of this formula, one from the Materials Project in space group Pm-3m."]}, "run_times": {"this_property": ["r²SCAN relaxation in a fixed cell, 7 runs (8 atoms, 1,200 k-points, spin-polarised): from 11 s (1 step) to 17 s (3 steps) on 16 vCPUs (AMD EPYC), summing to 1.7 min.", "r²SCAN finite-difference Γ-point phonons with their ground state, 3 runs (8 atoms, 1,200 k-points, spin-polarised): 5.4 to 6.4 min each on 16 vCPUs (AMD EPYC), summing to 18 min.", "Together these used 5.1 vCPU-hours."]}}